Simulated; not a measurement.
{"formula": "NaLiCaI4", "space_group": "Imma", "property": "electric field gradients and quadrupole couplings", "method": {"name": "r²SCAN+rVV10", "program": "dft", "known_error": "In our tests on 74 crystals, 83 quadrupole couplings of various elements lay typically 10% from the measured ones, and within 25% four times in five, though small ones can be far off."}, "notes": ["The gradients are for atoms at rest. Vzz is the tensor's principal value of largest size. A coupling is the size of eQVzz/h, for the isotope's tabulated quadrupole moment Q (Stone, IAEA, INDC(NDS)-0833, 2021). A site's number counts its element's sites in the structure's order.", "Spin–orbit coupling is left out, which can move the gradients at and beside I. In our tests it moved some heavy elements' by next to nothing, and Bi's in Bi₂Se₃ by over half.", "The remaining notes are on the crystal's structure and ground state.", "The gap of a halide in r²SCAN+rVV10 is typically 25 to 35% too narrow, by our tests.", "With spin–orbit coupling a gap in r²SCAN+rVV10 is usually too narrow, so it needn't be nearer the real one than the gap without."], "caution": "Some of these results are doubtful; see the notes after them.", "values": {"sites": {"Na": {"Vzz_1e21_V_per_m2": 0.24, "asymmetry": 0.59, "isotope": "23Na", "quadrupole_coupling_size_MHz": 0.599, "highest_NQR_line_MHz": 0.316}, "Li": {"Vzz_1e21_V_per_m2": -0.034, "asymmetry": 0.77, "isotope": "7Li", "quadrupole_coupling_size_MHz": 0.033, "highest_NQR_line_MHz": 0.018}, "Ca": {"Vzz_1e21_V_per_m2": -0.85, "asymmetry": 0.06, "isotope": "43Ca", "quadrupole_coupling_size_MHz": 0.839, "highest_NQR_line_MHz": 0.18}, "I1": {"Vzz_1e21_V_per_m2": 11.3, "asymmetry": 0.62, "Vzz_axis": "at 20° to its shortest bond (to Li)", "isotope": "127I", "quadrupole_coupling_size_MHz": 187, "highest_NQR_line_MHz": 52.7}, "I2": {"Vzz_1e21_V_per_m2": -9.96, "asymmetry": 0.93, "Vzz_axis": "at 75° to its shortest bond (to Li)", "isotope": "127I", "quadrupole_coupling_size_MHz": 166, "highest_NQR_line_MHz": 44.3}}}, "structure": {"cell": {"a": 8.859, "b": 9.054, "c": 12.659}, "sites": [["Na", "4c", 0.25, 0.25, 0.25], ["Li", "4e", 0, 0.25, 0.639], ["Ca", "4a", 0, 0, 0], ["I", "8h", 0, 0.0045, 0.2449], ["I", "8i", 0.2471, 0.25, 0.9984]], "relaxed_in": "r²SCAN+rVV10", "starting_structure": "a calculated one from the Alexandria database"}, "ground_state": {"method": "r²SCAN+rVV10", "program": "dft", "energy_above_hull_meV_per_atom": 14, "magnetic_order": "none"}, "notes_on_the_results": {"notes": ["By Löwdin's projections, I1's p orbital along the axis of Vzz holds 1.84 electrons, and the two across it 1.89 each on average; I2's p orbital along the axis of Vzz holds 1.89 electrons, and the two across it 1.83 each on average. These counts move charge from anions to cations, so they compare only between sites with like neighbours, and to about 0.03 electron. In our tests an imbalance of under 0.2 electron followed the gradient poorly.", "Where the asymmetry is near 1, Vzz's sign and axis say little."]}, "run_times": {"this_property": ["r²SCAN+rVV10 single point with electric field gradients (14 atoms, 72 k-points): 30 s on 4 vCPUs (Intel Xeon).", "r²SCAN+rVV10 single point (14 atoms, 72 k-points): 48 s on 4 vCPUs (Intel Xeon).", "Together these used 5.2 vCPU-minutes."]}}